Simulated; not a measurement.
{"reaction": "SiMeCl3 + NH3 → SiCl3(NH2) + CH4", "what": "Exchange of Me in trichloro(methyl)silane with NH3, in the gas", "ligands": {"Me": "methyl", "NH2": "amido"}, "about": "Each species is calculated as one uncharged molecule in vacuum, in its lowest form found, whatever its form in a real solid, liquid or vapour. Molecules are chosen to fill series, and some have never been made.", "series": ["Exchange of X in SiCl3X with NH3, in the gas", "Exchange of Me in SiMeZ3 with NH3, in the gas", "Exchange of Me in SiMeCl3 with a co-reactant, in the gas"], "method": {"program": "The DFT code, in Gaussian basis sets, with all electrons and scalar relativity (X2C).", "structures": "Shapes, conformers and spins were searched with the learned potential OrbMol-v2. The lowest few of each spin were then relaxed in PBE0-D3(BJ), which also gave the harmonic vibrations. That used x2c-TZVPPall on C and H, and the energies' basis on other atoms.", "energies": "Single points on those structures, each with a search for lower electronic states, in x2c-TZVPPall (quadruple zeta from K on) with added diffuse functions, and with no counterpoise correction. Open shells are unrestricted, and so is a singlet where that lowers it. Each species has the spin that is lowest in ωB97M-V, which is the main method. ωB97M(2) is a double hybrid.", "CCSD(T)": "On restricted Hartree–Fock orbitals, in x2c-TZVPPall, plus MP2's change on going to x2c-QZVPPall with added diffuse functions. Hf to Hg instead have cc-pwCVTZ-PP and cc-pwCVQZ-PP, with core potentials. The valence is correlated, with any shells just under it, and the rest is frozen. It isn't extrapolated to a complete basis.", "thermal_terms": "An ideal gas at 1 bar, of rigid rotors with PBE0-D3(BJ)'s unscaled harmonic vibrations. The entropy of modes under about 100 cm⁻¹ is damped by Grimme's formula. Only one conformer counts, so entropies and free energies of floppy molecules are rough. All the methods share these terms, and the spin–orbit shift.", "charges_and_bond_orders": "Intrinsic charges and spin populations come from the DFT code's own form of intrinsic atomic orbitals, and bond orders are Wiberg–Mayer indices in similar orbitals.", "spin_orbit_coupling": "Only degenerate radicals' first-order lowering is counted, from their PBE0 orbitals, or for a free atom from the DFT code's built-in PBE atom."}, "check_against_measurements": "On 30 measured exchange enthalpies (nearly all the mean, per ligand, of replacing all of a centre's halides, methyls or hydrides with HF or water), ωB97M-V is off by a mean of 5 kJ/mol (11%), and passes the marks that were set beforehand. Its changes between like molecules are 19% off, and 58 of the 58 clear ones have the right sign. The other methods' mean errors are PBE0-D3(BJ) 15% on 32, r²SCAN-D4 10% on 32, ωB97M(2) 9.7%, CCSD(T) 7.6%. Cases that the two ωB97M functionals were probably fitted to don't count for those.", "check_of_the_search": "Of 139 random reactions that were searched again, with 2.5 times the effort and other random starts, 0 of 263 species and 2 of 32 saddles came out over 4 kJ/mol lower. The largest fall in a barrier was 41 kJ/mol (13%). The reaction enthalpies moved by a mean of 0.1 kJ/mol (0.04%). That leaves out 1 whose repeat hadn't ended.", "products_less_reactants": {"enthalpy_at_298_K_kJ_per_mol": {"ωB97M-V": -54.1, "PBE0-D3(BJ)": -50.1, "r²SCAN-D4": -55.4, "ωB97M(2)": -54.4, "CCSD(T)": -55.3}, "agreement": "The 5 values agree on its sign. They span 5 kJ/mol, or 10% of ωB97M-V's.", "its_parts_kJ_per_mol": {"ωB97M-V electronic energy": -52.6, "spin–orbit shift": 0.0, "PBE0-D3(BJ) zero-point energy": -1.6, "heating to 298 K": 0.1}, "PBE0-D3(BJ)_entropy_at_298_K_J_per_mol_K": 3, "ωB97M-V_Gibbs_energy_at_1_bar_kJ_per_mol": {"298 K": -55, "500 K": -55, "700 K": -56}, "D3(BJ)_dispersion's_part_of_PBE0's_value_kJ_per_mol": 1.3}, "barrier": {"path": "One step, in the reactant's spin, in which one molecule of the co-reactant binds to the centre, and passes a hydrogen to the leaving ligand's donor atom. No other mechanism was searched, and one may be faster. Any complex of the two reactants isn't calculated here. Where a Lewis acid meets a base such as NH3 or H2O, the barrier from their complex can be higher by 100 kJ/mol or more.", "search": "It's the lowest found in 16 tries with the learned potential OrbMol-v2, refined in PBE0-D3(BJ). It was followed downhill to both sides in PBE0-D3(BJ) too.", "check_against_measurements": "This kind of step is unchecked, as the check had no such case. A check on 9 measured activation energies (of β-hydride elimination from alkyls of B, Al and Ga, and of the decay of SiH4, Si2H6 and GeH4) missed its marks, as only 5 gave a saddle in PBE0. With ωB97M-V added for such saddles, 9 of the same cases give one, and ωB97M-V is off by a mean of 10 kJ/mol (6.3%), and most on Si2H6, whose saddle lies under its products. Its changes between like molecules are 83% off, and too few are clear for a verdict.", "from_the_separate_reactants_to_the_saddle_without_tunnelling": {"enthalpy_at_298_K_kJ_per_mol": {"ωB97M-V": 205.6, "PBE0-D3(BJ)": 190.9, "r²SCAN-D4": 190.0, "ωB97M(2)": 212.7, "CCSD(T)": 213.3}, "agreement": "The 5 values agree on its sign. They span 23 kJ/mol, or 11% of ωB97M-V's.", "its_parts_kJ_per_mol": {"ωB97M-V electronic energy": 214.3, "spin–orbit shift": 0.0, "PBE0-D3(BJ) zero-point energy": -4.3, "heating to 298 K": -4.4}, "PBE0-D3(BJ)_entropy_at_298_K_J_per_mol_K": -147, "ωB97M-V_Gibbs_energy_at_1_bar_kJ_per_mol": {"298 K": 249, "500 K": 280, "700 K": 311}, "D3(BJ)_dispersion's_part_of_PBE0's_value_kJ_per_mol": -11.8}, "saddle_in_PBE0-D3(BJ)": {"imaginary_wavenumber_cm⁻¹": 1450, "breaking": [{"bond": "N–H", "length_Å": 1.266, "order": 0.44}, {"bond": "Si–C", "length_Å": 2.238, "order": 0.37}], "forming": [{"bond": "C–H", "length_Å": 1.414, "order": 0.34}, {"bond": "Si–N", "length_Å": 1.828, "order": 0.61}], "moving_hydrogen's_intrinsic_charge_e": 0.31, "centre's_intrinsic_charge_e": 1.22, "atoms_Å": "Si 0.000 0.000 0.000; C 0.837 -1.335 -1.589; H 0.724 -2.419 -1.495; H 0.819 -1.043 -2.644; H 1.838 -1.098 -1.231; Cl 0.997 1.541 -0.936; Cl 0.815 -1.316 1.361; Cl -0.972 1.220 1.445; N -1.533 -0.538 -0.839; H -0.539 -1.053 -1.430; H -2.128 -1.135 -0.275; H -2.088 0.211 -1.237"}}, "rates": {"method": "Transition-state theory for this one path, with no tunnelling or recrossing, for a free precursor molecule in 100 Pa of the co-reactant. It's capped where the step or its reverse would outrun the collisions of hard spheres 5 Å across. Where the two bind by over about 90 kJ/mol, most of the precursor can be held as their complex, and reacts more slowly than this. It's the forward rate alone, in the high-pressure limit, so a small molecule at a reactor's pressure can be far slower, and a surface far faster. The rates aren't checked against measurements, and an error of 10 kJ/mol changes one 8-fold at 300 °C. The methods share their entropies, whose error can be tenfold too, and isn't in the spread.", "200 °C": {"log10_of_the_rate_per_s": {"ωB97M-V": -20.5, "PBE0-D3(BJ)": -18.9, "r²SCAN-D4": -18.8, "ωB97M(2)": -21.3, "CCSD(T)": -21.4}, "spread_across_methods_in_powers_of_ten": 2.6, "in_ωB97M-V": {"set_by": "the saddle", "ΔH_kJ_per_mol": 206, "log10_of_the_prefactor_of_exp(−ΔH/RT)_per_s": 2.3}}, "300 °C": {"log10_of_the_rate_per_s": {"ωB97M-V": -16.5, "PBE0-D3(BJ)": -15.2, "r²SCAN-D4": -15.1, "ωB97M(2)": -17.2, "CCSD(T)": -17.2}, "spread_across_methods_in_powers_of_ten": 2.1, "in_ωB97M-V": {"set_by": "the saddle", "ΔH_kJ_per_mol": 207, "log10_of_the_prefactor_of_exp(−ΔH/RT)_per_s": 2.4}}, "400 °C": {"log10_of_the_rate_per_s": {"ωB97M-V": -13.7, "PBE0-D3(BJ)": -12.5, "r²SCAN-D4": -12.5, "ωB97M(2)": -14.2, "CCSD(T)": -14.3}, "spread_across_methods_in_powers_of_ten": 1.8, "in_ωB97M-V": {"set_by": "the saddle", "ΔH_kJ_per_mol": 208, "log10_of_the_prefactor_of_exp(−ΔH/RT)_per_s": 2.5}}}, "species": [{"species": "SiMeCl3", "name": "trichloro(methyl)silane", "formula": "CH3Cl3Si", "spin": "singlet", "starts_relaxed": {"by the learned potential": 16, "by DFT, until clearly higher": 3}, "in_PBE0-D3(BJ)": {"bonds_to_the_centre": [{"ligand": "Me", "count": 1, "distances_Å": {"Si–C": 1.84}, "bond_order": 0.88, "relaxed_force_constant_N_per_m": 314, "ligand's_intrinsic_charge_e": -0.24}, {"ligand": "Cl", "count": 3, "distances_Å": {"Si–Cl": 2.04}, "bond_order": 0.89, "relaxed_force_constant_N_per_m": 287, "ligand's_intrinsic_charge_e": -0.31}], "angles_degrees": {"C–Si–Cl": [111], "Cl–Si–Cl": [108]}, "centre's_charge_e": {"intrinsic": 1.17, "Bader": 2.91}, "dipole_moment_D": 1.97, "highest_filled_level_eV": -9.18, "orbital_gap_eV": 8.76, "zero_point_energy_kJ_per_mol": 111.7, "entropy_at_298_K_J_per_mol_K": 350, "strongest_harmonic_infrared_bands_[cm⁻¹,km/mol]": [[449, 18], [580, 272], [764, 64], [813, 152], [1283, 27]], "atoms_Å": "Si 0.000 0.000 0.000; C 0.174 -1.254 -1.335; H 0.106 -2.258 -0.913; H -0.620 -1.124 -2.072; H 1.140 -1.140 -1.828; Cl 0.123 1.887 -0.764; Cl 1.474 -0.222 1.393; Cl -1.800 -0.192 0.939"}}, {"species": "NH3", "name": "ammonia", "formula": "H3N", "smiles": "N", "spin": "singlet"}, {"species": "SiCl3(NH2)", "name": "aminotrichlorosilane", "formula": "H2Cl3NSi", "spin": "singlet", "starts_relaxed": {"by the learned potential": 24, "by DFT, until clearly higher": 3}, "in_PBE0-D3(BJ)": {"bonds_to_the_centre": [{"ligand": "Cl", "count": 2, "distances_Å": {"Si–Cl": 2.032}, "bond_order": 0.89, "relaxed_force_constant_N_per_m": 296, "ligand's_intrinsic_charge_e": -0.31}, {"ligand": "Cl", "count": 1, "distances_Å": {"Si–Cl": 2.043}, "bond_order": 0.86, "relaxed_force_constant_N_per_m": 280, "ligand's_intrinsic_charge_e": -0.32}, {"ligand": "NH2", "count": 1, "distances_Å": {"Si–N": 1.683}, "bond_order": 0.9, "relaxed_force_constant_N_per_m": 444, "ligand's_intrinsic_charge_e": -0.32}], "angles_degrees": {"Cl–Si–Cl": [107, 111], "Cl–Si–N": [108, 115]}, "centre's_charge_e": {"intrinsic": 1.26, "Bader": 3.02}, "dipole_moment_D": 2.35, "highest_filled_level_eV": -8.4, "orbital_gap_eV": 7.85, "zero_point_energy_kJ_per_mol": 83.2, "entropy_at_298_K_J_per_mol_K": 359, "strongest_harmonic_infrared_bands_[cm⁻¹,km/mol]": [[344, 141], [592, 360], [848, 89], [922, 120], [1567, 72]], "atoms_Å": "Si 0.000 0.000 0.000; Cl -0.602 -1.323 -1.420; Cl 0.268 1.853 -0.788; Cl -1.519 0.146 1.359; N 1.474 -0.527 0.618; H 2.049 0.090 1.168; H 1.614 -1.496 0.852"}}, {"species": "CH4", "name": "methane", "formula": "CH4", "smiles": "C", "spin": "singlet"}], "run_times": ["search over shapes, conformers and spins, with the learned potential OrbMol-v2, 4 runs (4 to 8 atoms): 11 to 33 s each on 4 vCPUs (AMD EPYC).", "PBE0-D3(BJ) relaxations and vibrations, in the DFT code, 4 runs (4 to 8 atoms): 7 to 171 s each on 4 vCPUs (AMD EPYC).", "single points in four functionals, with PBE0's charges and bond orders, in the DFT code, 5 runs (4 to 12 atoms): 14 to 118 s each on 4 vCPUs (AMD EPYC).", "CCSD(T) in a triple-zeta basis, and MP2 in a quadruple-zeta one, in the DFT code, 2 runs (7 to 8 atoms): 20 to 34 s each on 8 vCPUs (AMD EPYC).", "CCSD(T) in a triple-zeta basis, and MP2 in a quadruple-zeta one, in the DFT code, 2 runs (4 to 5 atoms): 3 to 5 s each on 4 vCPUs (AMD EPYC).", "search for the saddle point, with the learned potential OrbMol-v2 (12 atoms): 183 s on 4 vCPUs (AMD EPYC).", "PBE0-D3(BJ) saddle search and vibrations, in the DFT code (12 atoms): 318 s on 4 vCPUs (AMD EPYC).", "CCSD(T) in a triple-zeta basis, and MP2 in a quadruple-zeta one, in the DFT code (12 atoms): 61 s on 16 vCPUs (AMD EPYC)."]}